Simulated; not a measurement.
{"material": "TiAl(101) on PtSi(111) (MnP structure)", "family": "metal films on ceramics with which they would react", "design": {"metal": "TiAl(101)", "substrate": "PtSi(111)"}, "interface": "TiAl(101) on PtSi(111) (MnP structure)", "metal_structure": "L1₀", "model": "A clean film on a clean face, at 0 K. It is strained to a common cell with at least six of its atoms to a layer, and never to a smaller one or a multiple of that, even where the two lattices match, so it usually meets the face at many different sites. The work of adhesion is the work to part them, or twice the metal's surface energy if that is less. The contact angle follows from it by the Young–Dupré equation.", "method": "r²SCAN+rVV10 with PAW at 450 eV, in the DFT code. The learned potential PET-MAD searched for the face's reconstruction and the film's placing, and DFT relaxed the lowest that it found, with the ceramic's lower half held and the film's outer layers rigid. There is no dipole correction. Each material's crystal and surface energy, and an insulator's band edges, were calculated once beforehand, and aren't among this design's timed runs.", "check_against_measurements": {"summary": "This method failed its check. On 45 pairs that would react, changes in the work of adhesion were 1.3 J/m² from those of liquid drops, mostly read at second hand, where 0.45 was allowed and predicting none gives 0.94. Under half of the large changes had the right sign. The drops' works were divided by 0.78, for temperature. A real drop lies on the products of its reaction, while this film lies on the unreacted crystal. The angle was not scored, and the height and any barrier are unchecked.", "properties": {}}, "warnings": ["The film is perfectly ordered, and none of its elements is let gather at a face. Its contact angle is only formal."], "work_of_adhesion_J_per_m2": 3.21, "work_to_part_J_per_m2": 3.21, "work_to_part_before_sides_relax_J_per_m2": 3.65, "work_to_part_by_PET_MAD_J_per_m2": 2.6, "given_back_as_sides_relax_J_per_m2": {"film": 0.15, "ceramic": 0.3}, "contact_angle_degrees": 55, "metal_surface_energy_J_per_m2": 2.05, "ceramic_surface_energy_mean_of_both_faces_J_per_m2": 1.62, "first_layer_above_highest_ceramic_atom_angstrom": 1.86, "first_layer_to_nearest_ceramic_atom": {"Al–Pt": {"least_angstrom": 2.39, "mean_angstrom": 2.74, "film_atoms": 10, "film_atoms_near_the_least": 7, "near_means_within_angstrom": 0.35}, "Al–Si": {"least_angstrom": 2.59, "mean_angstrom": 2.78, "film_atoms": 10, "film_atoms_near_the_least": 9, "near_means_within_angstrom": 0.35}, "Ti–Pt": {"least_angstrom": 2.48, "mean_angstrom": 2.84, "film_atoms": 10, "film_atoms_near_the_least": 6, "near_means_within_angstrom": 0.35}, "Ti–Si": {"least_angstrom": 2.53, "mean_angstrom": 2.79, "film_atoms": 10, "film_atoms_near_the_least": 8, "near_means_within_angstrom": 0.35}}, "in_the_top_angstrom_of_a_cell_of_the_bare_face": "3 Pt and 3 Si", "area_angstrom2": 133.1, "film_principal_strains": [0.0168, -0.0545], "angle_as_laid_between_film_shortest_in_plane_bond_and_face_shortest_repeat_degrees": 78.3, "k_mesh": [3, 2, 1], "crystals": ["PtSi is indexed in Pnma, with a = 5.602 Å, b = 3.598 Å, c = 5.934 Å, as DFT relaxed it. It started from the Crystallography Open Database's entry 2106969, which PET-MAD relaxed first.", "TiAl is indexed in P4/mmm, with a = 2.806 Å, c = 4.057 Å, as DFT relaxed it. It started from the Materials Project's entry mp-1953, which PET-MAD relaxed first."], "structure_relaxed_by_PET_MAD": {"cell_angstrom": [[-8.603, 6.662, 0.0], [-11.372, -6.662, 0.0], [0.0, 0.0, 29.404]], "elements": ["Pt", "Pt", "Pt", "Si", "Si", "Si", "Pt", "Pt", "Pt", "Si", "Si", "Si", "Si", "Si", "Si", "Pt", "Pt", "Pt", "Si", "Si", "Si", "Pt", "Pt", "Pt", "Pt", "Pt", "Pt", "Si", "Si", "Si", "Pt", "Pt", "Pt", "Si", "Si", "Si", "Si", "Si", "Si", "Pt", "Pt", "Pt", "Si", "Si", "Si", "Pt", "Pt", "Pt", "Pt", "Pt", "Pt", "Si", "Si", "Si", "Pt", "Pt", "Pt", "Si", "Si", "Si", "Si", "Si", "Si", "Pt", "Pt", "Pt", "Si", "Si", "Si", "Pt", "Pt", "Pt", "Pt", "Pt", "Pt", "Si", "Si", "Si", "Pt", "Pt", "Pt", "Si", "Si", "Si", "Si", "Si", "Si", "Pt", "Pt", "Pt", "Si", "Si", "Si", "Pt", "Pt", "Pt", "Ti", "Ti", "Ti", "Ti", "Ti", "Ti", "Ti", "Ti", "Ti", "Ti", "Al", "Al", "Al", "Al", "Al", "Al", "Al", "Al", "Al", "Al", "Ti", "Ti", "Ti", "Ti", "Ti", "Ti", "Ti", "Ti", "Ti", "Ti", "Al", "Al", "Al", "Al", "Al", "Al", "Al", "Al", "Al", "Al", "Ti", "Ti", "Ti", "Ti", "Ti", "Ti", "Ti", "Ti", "Ti", "Ti", "Al", "Al", "Al", "Al", "Al", "Al", "Al", "Al", "Al", "Al", "Ti", "Ti", "Ti", "Ti", "Ti", "Ti", "Ti", "Ti", "Ti", "Ti", "Al", "Al", "Al", "Al", "Al", "Al", "Al", "Al", "Al", "Al"], "positions_angstrom": [[-5.005, -0.172, 5.5], [-18.321, -0.172, 5.5], [-11.663, -0.172, 5.5], [-9.26, 5.944, 5.728], [-13.974, -0.718, 5.728], [-7.315, -0.718, 5.728], [-9.111, 0.935, 6.179], [-2.453, 0.935, 6.179], [-15.769, 0.935, 6.179], [-7.456, 2.681, 6.113], [-12.17, -3.981, 6.113], [-14.114, 2.681, 6.113], [-11.719, 2.088, 5.836], [-5.06, 2.088, 5.836], [-9.774, -4.574, 5.836], [-10.078, 3.707, 6.345], [-14.792, -2.954, 6.345], [-8.134, -2.954, 6.345], [-3.253, -1.38, 6.524], [-16.57, -1.38, 6.524], [-9.911, -1.38, 6.524], [-5.748, -1.968, 7.447], [-7.693, 4.694, 7.447], [-12.407, -1.968, 7.447], [-13.368, 0.835, 7.76], [-6.71, 0.835, 7.76], [-11.423, -5.827, 7.76], [-9.189, 0.504, 8.471], [-2.531, 0.504, 8.471], [-15.848, 0.504, 8.471], [-11.014, 2.1, 8.751], [-4.355, 2.1, 8.751], [-9.069, -4.562, 8.751], [-9.53, 3.994, 8.802], [-14.244, -2.668, 8.802], [-7.586, -2.668, 8.802], [-13.514, 2.941, 8.902], [-6.855, 2.941, 8.902], [-11.569, -3.721, 8.902], [-3.403, -1.806, 9.015], [-16.719, -1.806, 9.015], [-10.061, -1.806, 9.015], [-5.196, -0.194, 9.291], [-18.512, -0.194, 9.291], [-11.854, -0.194, 9.291], [-1.074, -0.575, 10.049], [-14.39, -0.575, 10.049], [-7.732, -0.575, 10.049], [-8.631, 2.131, 10.413], [-13.345, -4.518, 10.362], [-15.338, 2.15, 10.411], [-11.138, 1.789, 11.18], [-4.507, 1.77, 11.175], [-9.209, -4.871, 11.2], [-12.947, 3.416, 11.359], [-6.292, 3.412, 11.48], [-11.019, -3.223, 11.426], [-2.82, -1.337, 11.565], [-16.16, -1.305, 11.606], [-9.514, -1.298, 11.563], [-8.739, 4.28, 11.527], [-13.462, -2.382, 11.527], [-6.857, -2.371, 11.563], [-5.331, -0.524, 11.678], [-18.633, -0.53, 11.689], [-11.992, -0.506, 11.726], [-7.14, 1.091, 12.105], [-11.864, -5.575, 11.993], [-13.849, 1.1, 12.032], [-9.659, 0.766, 12.839], [-3.001, 0.756, 12.713], [-16.352, 0.772, 12.86], [-10.452, 3.597, 12.947], [-15.169, -3.091, 12.979], [-8.64, -3.03, 13.03], [-13.196, 3.111, 13.74], [-6.405, 3.053, 13.931], [-11.16, -3.575, 13.835], [-8.095, 4.719, 14.461], [-12.846, -1.978, 14.458], [-6.219, -1.866, 14.087], [-11.342, -0.13, 14.549], [-4.311, -0.614, 14.629], [-17.665, -0.414, 14.776], [-1.984, -1.285, 14.684], [-15.389, -1.148, 14.353], [-8.987, -1.087, 14.502], [-7.326, 0.729, 14.587], [-12.0, -5.901, 14.378], [-13.986, 0.785, 14.494], [-9.049, 2.433, 14.733], [-13.719, -4.286, 14.677], [-15.68, 2.635, 14.783], [-11.484, 2.19, 15.024], [-4.643, 1.739, 14.901], [-9.468, -4.714, 15.056], [-26.55, -5.068, 17.053], [-21.128, -3.059, 16.934], [-25.944, -2.46, 16.824], [-30.728, -1.767, 16.581], [-27.14, -7.686, 16.91], [-20.648, -0.428, 16.921], [-25.472, 0.222, 16.95], [-21.582, -5.779, 16.943], [-31.512, -4.456, 16.832], [-24.927, 2.976, 17.046], [-29.257, -6.053, 17.15], [-23.813, -4.078, 17.179], [-28.622, -3.374, 17.026], [-33.548, -2.676, 16.924], [-18.42, -2.039, 16.886], [-23.28, -1.399, 16.967], [-28.039, -0.744, 16.92], [-24.328, -6.698, 16.832], [-22.789, 1.274, 16.986], [-18.96, -4.716, 16.968], [-29.838, -4.5, 19.298], [-24.404, -2.53, 19.273], [-29.287, -1.844, 19.222], [-25.538, -7.846, 19.245], [-19.031, -0.537, 19.274], [-23.84, 0.148, 19.264], [-28.683, 0.788, 19.27], [-24.968, -5.222, 19.308], [-23.291, 2.825, 19.27], [-19.534, -3.196, 19.247], [-27.678, -6.191, 19.301], [-22.224, -4.214, 19.286], [-27.109, -3.516, 19.28], [-31.97, -2.842, 19.162], [-16.858, -2.176, 19.283], [-21.703, -1.544, 19.268], [-26.543, -0.886, 19.253], [-22.809, -6.873, 19.193], [-21.148, 1.147, 19.248], [-25.996, 1.781, 19.283], [-28.227, -4.678, 21.596], [-22.818, -2.679, 21.596], [-27.673, -2.013, 21.596], [-32.529, -1.347, 21.596], [-17.409, -0.681, 21.596], [-22.264, -0.014, 21.596], [-27.12, 0.652, 21.596], [-23.372, -5.344, 21.596], [-21.711, 2.65, 21.596], [-17.963, -3.345, 21.596], [-26.076, -6.343, 21.596], [-20.668, -4.345, 21.596], [-25.523, -3.678, 21.596], [-30.378, -3.012, 21.596], [-15.258, -2.346, 21.596], [-20.114, -1.68, 21.596], [-24.969, -1.014, 21.596], [-29.824, -0.348, 21.596], [-19.56, 0.985, 21.596], [-24.415, 1.651, 21.596], [-26.656, -4.893, 23.904], [-21.247, -2.895, 23.904], [-26.102, -2.228, 23.904], [-30.958, -1.562, 23.904], [-27.21, -7.558, 23.904], [-20.693, -0.23, 23.904], [-25.548, 0.436, 23.904], [-21.801, -5.56, 23.904], [-31.511, -4.227, 23.904], [-24.995, 3.101, 23.904], [-29.36, -5.893, 23.904], [-23.952, -3.894, 23.904], [-28.807, -3.228, 23.904], [-33.662, -2.562, 23.904], [-18.542, -1.896, 23.904], [-23.398, -1.229, 23.904], [-28.253, -0.563, 23.904], [-24.505, -6.559, 23.904], [-22.844, 1.436, 23.904], [-19.096, -4.56, 23.904]]}, "structure_relaxed_by_DFT": {"cell_angstrom": [[-8.603, 6.662, 0.0], [-11.372, -6.662, 0.0], [0.0, 0.0, 29.404]], "elements": ["Pt", "Pt", "Pt", "Si", "Si", "Si", "Pt", "Pt", "Pt", "Si", "Si", "Si", "Si", "Si", "Si", "Pt", "Pt", "Pt", "Si", "Si", "Si", "Pt", "Pt", "Pt", "Pt", "Pt", "Pt", "Si", "Si", "Si", "Pt", "Pt", "Pt", "Si", "Si", "Si", "Si", "Si", "Si", "Pt", "Pt", "Pt", "Si", "Si", "Si", "Pt", "Pt", "Pt", "Pt", "Pt", "Pt", "Si", "Si", "Si", "Pt", "Pt", "Pt", "Si", "Si", "Si", "Si", "Si", "Si", "Pt", "Pt", "Pt", "Si", "Si", "Si", "Pt", "Pt", "Pt", "Pt", "Pt", "Pt", "Si", "Si", "Si", "Pt", "Pt", "Pt", "Si", "Si", "Si", "Si", "Si", "Si", "Pt", "Pt", "Pt", "Si", "Si", "Si", "Pt", "Pt", "Pt", "Ti", "Ti", "Ti", "Ti", "Ti", "Ti", "Ti", "Ti", "Ti", "Ti", "Al", "Al", "Al", "Al", "Al", "Al", "Al", "Al", "Al", "Al", "Ti", "Ti", "Ti", "Ti", "Ti", "Ti", "Ti", "Ti", "Ti", "Ti", "Al", "Al", "Al", "Al", "Al", "Al", "Al", "Al", "Al", "Al", "Ti", "Ti", "Ti", "Ti", "Ti", "Ti", "Ti", "Ti", "Ti", "Ti", "Al", "Al", "Al", "Al", "Al", "Al", "Al", "Al", "Al", "Al", "Ti", "Ti", "Ti", "Ti", "Ti", "Ti", "Ti", "Ti", "Ti", "Ti", "Al", "Al", "Al", "Al", "Al", "Al", "Al", "Al", "Al", "Al"], "positions_angstrom": [[-5.005, -0.172, 5.5], [-18.321, -0.172, 5.5], [-11.663, -0.172, 5.5], [-9.26, 5.944, 5.728], [-13.974, -0.718, 5.728], [-7.315, -0.718, 5.728], [-9.111, 0.935, 6.179], [-2.453, 0.935, 6.179], [-15.769, 0.935, 6.179], [-7.456, 2.681, 6.113], [-12.17, -3.981, 6.113], [-14.114, 2.681, 6.113], [-11.719, 2.088, 5.836], [-5.06, 2.088, 5.836], [-9.774, -4.574, 5.836], [-10.078, 3.707, 6.345], [-14.792, -2.954, 6.345], [-8.134, -2.954, 6.345], [-3.253, -1.38, 6.524], [-16.57, -1.38, 6.524], [-9.911, -1.38, 6.524], [-5.748, -1.968, 7.447], [-7.693, 4.694, 7.447], [-12.407, -1.968, 7.447], [-13.368, 0.835, 7.76], [-6.71, 0.835, 7.76], [-11.423, -5.827, 7.76], [-9.189, 0.504, 8.471], [-2.531, 0.504, 8.471], [-15.848, 0.504, 8.471], [-11.014, 2.1, 8.751], [-4.355, 2.1, 8.751], [-9.069, -4.562, 8.751], [-9.53, 3.994, 8.802], [-14.244, -2.668, 8.802], [-7.586, -2.668, 8.802], [-13.514, 2.941, 8.902], [-6.855, 2.941, 8.902], [-11.569, -3.721, 8.902], [-3.403, -1.806, 9.015], [-16.719, -1.806, 9.015], [-10.061, -1.806, 9.015], [-5.196, -0.194, 9.291], [-18.512, -0.194, 9.291], [-11.854, -0.194, 9.291], [-1.074, -0.575, 10.049], [-14.39, -0.575, 10.049], [-7.732, -0.575, 10.049], [-8.632, 2.143, 10.402], [-13.335, -4.506, 10.352], [-15.338, 2.17, 10.411], [-11.144, 1.801, 11.155], [-4.51, 1.78, 11.134], [-9.214, -4.865, 11.17], [-12.948, 3.418, 11.332], [-6.308, 3.41, 11.432], [-11.028, -3.236, 11.425], [-2.846, -1.33, 11.535], [-16.18, -1.301, 11.566], [-9.532, -1.309, 11.533], [-8.751, 4.283, 11.551], [-13.48, -2.392, 11.536], [-6.88, -2.368, 11.569], [-5.372, -0.494, 11.646], [-18.642, -0.523, 11.646], [-12.018, -0.505, 11.697], [-7.188, 1.088, 12.082], [-11.913, -5.606, 12.003], [-13.877, 1.097, 12.011], [-9.706, 0.749, 12.814], [-3.044, 0.744, 12.677], [-16.384, 0.756, 12.84], [-10.503, 3.593, 12.919], [-15.239, -3.111, 12.931], [-8.684, -3.064, 13.001], [-13.201, 3.098, 13.7], [-6.454, 3.063, 13.871], [-11.183, -3.622, 13.836], [-8.135, 4.727, 14.438], [-12.873, -1.989, 14.311], [-6.238, -1.894, 14.006], [-11.358, -0.159, 14.521], [-4.356, -0.649, 14.633], [-17.665, -0.459, 14.771], [-2.016, -1.307, 14.671], [-15.373, -1.174, 14.304], [-9.001, -1.126, 14.475], [-7.386, 0.712, 14.56], [-12.093, -5.891, 14.402], [-14.013, 0.782, 14.466], [-9.092, 2.438, 14.699], [-13.798, -4.27, 14.62], [-15.718, 2.613, 14.724], [-11.516, 2.145, 14.987], [-4.725, 1.724, 14.84], [-9.484, -4.764, 15.033], [-26.587, -5.063, 16.992], [-21.167, -3.079, 16.911], [-25.92, -2.453, 16.7], [-30.756, -1.778, 16.507], [-27.18, -7.661, 16.833], [-20.662, -0.435, 16.89], [-25.483, 0.203, 16.904], [-21.582, -5.796, 16.915], [-31.518, -4.446, 16.792], [-24.92, 2.976, 16.968], [-29.294, -6.058, 17.126], [-23.805, -4.082, 17.147], [-28.643, -3.366, 16.973], [-33.571, -2.653, 16.829], [-18.452, -2.041, 16.844], [-23.294, -1.393, 16.931], [-28.056, -0.76, 16.889], [-24.368, -6.69, 16.781], [-22.786, 1.289, 16.927], [-18.979, -4.729, 16.921], [-29.841, -4.49, 19.26], [-24.401, -2.526, 19.222], [-29.318, -1.836, 19.185], [-25.566, -7.849, 19.182], [-19.039, -0.539, 19.24], [-23.831, 0.15, 19.208], [-28.694, 0.776, 19.225], [-24.997, -5.219, 19.252], [-23.298, 2.83, 19.225], [-19.532, -3.205, 19.185], [-27.696, -6.187, 19.244], [-22.233, -4.212, 19.245], [-27.123, -3.504, 19.202], [-31.99, -2.838, 19.089], [-16.872, -2.174, 19.214], [-21.706, -1.547, 19.222], [-26.554, -0.889, 19.2], [-22.842, -6.866, 19.128], [-21.156, 1.151, 19.189], [-26.004, 1.779, 19.21], [-28.23, -4.666, 21.534], [-22.82, -2.668, 21.534], [-27.676, -2.001, 21.534], [-32.531, -1.335, 21.534], [-17.411, -0.669, 21.534], [-22.267, -0.003, 21.534], [-27.122, 0.663, 21.534], [-23.374, -5.332, 21.534], [-21.713, 2.662, 21.534], [-17.965, -3.334, 21.534], [-26.079, -6.332, 21.534], [-20.67, -4.333, 21.534], [-25.525, -3.667, 21.534], [-30.38, -3.001, 21.534], [-15.261, -2.334, 21.534], [-20.116, -1.668, 21.534], [-24.971, -1.002, 21.534], [-29.826, -0.336, 21.534], [-19.562, 0.996, 21.534], [-24.418, 1.663, 21.534], [-26.658, -4.882, 23.842], [-21.249, -2.883, 23.842], [-26.104, -2.217, 23.842], [-30.96, -1.551, 23.842], [-27.212, -7.546, 23.842], [-20.695, -0.218, 23.842], [-25.551, 0.448, 23.842], [-21.803, -5.548, 23.842], [-31.514, -4.216, 23.842], [-24.997, 3.113, 23.842], [-29.363, -5.881, 23.842], [-23.954, -3.882, 23.842], [-28.809, -3.216, 23.842], [-33.664, -2.55, 23.842], [-18.545, -1.884, 23.842], [-23.4, -1.218, 23.842], [-28.255, -0.552, 23.842], [-24.508, -6.547, 23.842], [-22.846, 1.447, 23.842], [-19.098, -4.549, 23.842]]}, "notes_on_the_results": {"warnings": ["By PET-MAD's energies of known phases, these two would react, by 0.40 eV an atom. This is their contact before any new phase has grown."]}, "run_times": ["search of a film's placings with PET-MAD (176 atoms): 171 s on 16 vCPUs (AMD EPYC).", "r²SCAN+rVV10 relaxation of a slab, 5 runs (80 to 176 atoms): 99 to 626 s each on 16 vCPUs (AMD EPYC, Intel Xeon)."]}